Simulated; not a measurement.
{"formula": "CsAlCl4", "space_group": "Pnma", "property": "Seebeck coefficient against doping and temperature", "of": {"carriers": "holes"}, "method": {"name": "Boltzmann equation at a constant relaxation time, on HSE06's bands with spin–orbit coupling, as our own script fitted them to its levels and r²SCAN's", "program": "The DFT code and BoltzTraP2 26.3.1", "known_error": "In our only tests with gaps over 1 eV in r²SCAN, on three oxides and TiCoSb, whose gaps reach 2.2 eV, it fell short of all 14 measured coefficients, typically by a third. Our checks add no k-points between the lines that a note describes, so a value can occasionally be off by several times what they show, above all where many bands cross near an edge, as in a supercell."}, "notes": ["Each mass is that of one parabolic band with as many holes and the same conductivity or Seebeck coefficient.", "The values without an axis are for grains of all orientations side by side.", "While one sign of carrier conducts, the coefficient depends on how the relaxation time changes with energy, and not on its length. The second set of values has scattering in proportion to the density of states, which in doped crystals missed measurements by more, nearly always falling short, and sometimes had the wrong sign.", "Doping only moves the Fermi level in the static crystal's bands, which is crude at 10²¹ per cm³. Phonon drag and polarons are left out, and whether the crystal can be so doped or so heated isn't calculated.", "The remaining notes are on the crystal's structure and ground state.", "The gap of a halide in r²SCAN+rVV10 is typically 25 to 35% too narrow, by our tests."], "caution": "Some of these results are doubtful; see the notes after them.", "values": {"net_doping_per_cm3": [1e+18, 1e+19, 1e+20, 1e+21], "seebeck_coefficient_microvolt_per_K": {"300 K": [712, 513, 315, 120], "600 K": [775, 577, 379, 182], "900 K": [821, 622, 424, 228]}, "seebeck_coefficient_with_scattering_by_density_of_states_microvolt_per_K": {"300 K": [686, 488, 291, 95], "600 K": [745, 546, 348, 148], "900 K": [788, 590, 392, 194]}, "seebeck_coefficient_by_axis_microvolt_per_K": {"a": {"300 K": [720, 522, 328, 188], "600 K": [null, null, null, null], "900 K": [null, null, null, null]}, "b": {"300 K": [708, 509, 310, 108], "600 K": [762, 564, 366, 167], "900 K": [808, 609, 411, 214]}, "c": {"300 K": [749, 551, 355, 181], "600 K": [818, 619, 421, 223], "900 K": [849, 651, 452, 254]}}, "conductivity_over_relaxation_time_1e18_per_ohm_m_s": {"300 K": [0.0053, 0.053, 0.52, 4.3], "600 K": [0.0032, 0.031, 0.31, 2.7], "900 K": [0.0021, 0.021, 0.21, 1.9]}, "conductivity_over_relaxation_time_by_axis_1e18_per_ohm_m_s": {"a": {"300 K": [0.00076, 0.0075, 0.073, 0.58], "600 K": [null, null, null, null], "900 K": [null, null, null, null]}, "b": {"300 K": [0.014, 0.14, 1.4, 11], "600 K": [0.0076, 0.076, 0.74, 6.3], "900 K": [0.0047, 0.047, 0.47, 4.2]}, "c": {"300 K": [0.0014, 0.014, 0.14, 1.4], "600 K": [0.0012, 0.012, 0.12, 1.2], "900 K": [0.00096, 0.0096, 0.096, 0.92]}}, "fermi_level_below_the_valence_band_top_eV": {"300 K": [-0.16, -0.1, -0.04, 0.03], "600 K": [-0.38, -0.26, -0.14, -0.01], "900 K": [-0.62, -0.44, -0.26, -0.08]}, "conductivity_mass_in_electron_masses": {"300 K": [5.3, 5.3, 5.4, 6.5], "600 K": [8.9, 9.0, 9.1, 10], "900 K": [13, 14, 14, 15]}, "seebeck_mass_in_electron_masses": {"300 K": [5.4, 5.4, 5.3, 4.5], "600 K": [4.4, 4.4, 4.4, 4.1], "900 K": [4.2, 4.2, 4.2, 4.1]}, "highest_power_factor_over_relaxation_time_1e10_W_per_m_K2_s": {"300 K": 7.6, "600 K": 9.1, "900 K": 9.8}, "doping_at_that_power_factor_per_cm3": {"300 K": 4e+20, "600 K": 9e+20, "900 K": 1e+21}, "seebeck_coefficient_at_that_power_factor_microvolt_per_K": {"300 K": 187, "600 K": 192, "900 K": 228}, "gap_of_these_bands_eV": 6.97}, "structure": {"cell": {"a": 11.567, "b": 6.985, "c": 9.224}, "sites": [["Cs", "4c", 0.1799, 0.25, 0.1698], ["Al", "4c", 0.0736, 0.25, 0.6935], ["Cl", "4c", 0.2226, 0.25, 0.5555], ["Cl", "4c", 0.4148, 0.25, 0.9251], ["Cl", "8d", 0.0832, 0.0032, 0.8316]], "relaxed_in": "r²SCAN+rVV10", "starting_structure": "a measured one from the Crystallography Open Database"}, "ground_state": {"method": "r²SCAN+rVV10", "program": "dft", "energy_above_hull_meV_per_atom": 0, "magnetic_order": "none"}, "notes_on_the_results": {"notes": ["The holes are so heavy that they may hop rather than move in bands, which the calculation assumes.", "The bands are r²SCAN's, corrected by a fit to HSE06's own levels at 35 k-points. Near the edges the fit misses a point that is left out of it by about 1 meV, on average.", "The bands have a gap of 6.97 eV, against a gap of 6.32 eV in r²SCAN with spin–orbit coupling.", "Within 0.3 eV of their top, the valence bands have maxima at Γ (one valley), at the zone-boundary point k = (0.5, 0, 0) (one valley, 0.02 eV lower), at the zone-boundary point k = (0.5, 0, 0) (one valley, 0.11 eV lower), at the zone-boundary point k = (0, 0, 0.5) (one valley, 0.12 eV lower) and further off at other points. Here k is in the reciprocal axes of the conventional cell. Valleys with a barrier of under 15 meV between them count as one. Where two bands cross, the interpolation can make the crossing look like a valley.", "The sums count the calculated bands' states within 1.2 eV of the band edges, with BoltzTraP2's limit on the Fermi function's argument (fd._FD_XMAX) set to 60. For the second set, our script finds the mean squared velocity at each energy in bins of 0.005 meV, on up to eight randomly shifted k-meshes.", "BoltzTraP2 interpolated the bands from 306 k-points that symmetry leaves distinct, and misses further points near the edges by about 1 meV. The crystal's lattice planes lie up to 11.6 Å apart, so each k-point near a band edge was put on a line of 16 across the zone, at right angles to those planes. As a check, the sums were repeated with lines of half as many, and with a Fourier series that is smoother from one line to the next, each time with other random shifts. That changes the given tables of Seebeck coefficients and conductivities by 5% or less, with a coefficient's size taken as at least 86 μV/K and at most 500. Any that it changes by over 5%, or doesn't give, is null, as is an axis's coefficient wherever its conductivity is. So is any mass or power factor that rests on one, or itself changes by over 10%, or whose best doping isn't settled.", "The highest power factor is sought among the dopings of 10¹⁷ to 10²¹ per cm³ that give the coefficient the carriers' own sign, and leave the Fermi level within 0.5 eV of the gap. At 900 K it is still rising at one of those limits."]}, "run_times": {"this_property": ["r²SCAN single point (24 atoms, 18 k-points): 14 s on 4 vCPUs (AMD EPYC).", "r²SCAN single point (24 atoms, 48 k-points): 9 s on 16 vCPUs (AMD EPYC).", "r²SCAN single point with band energies (24 atoms, 18 k-points, bands at 44 k-points): 17 s on 16 vCPUs (AMD EPYC).", "r²SCAN single point with band energies (24 atoms, 18 k-points, bands at 4 k-points): 12 s on 4 vCPUs (AMD EPYC).", "r²SCAN+SOC single point with band energies, 4 runs (24 atoms, 18 k-points): from 18 s (bands at 5 k-points) to 39 s (bands at 54 k-points) on 16 vCPUs, summing to 1.9 min.", "Gaussian-process model of a hybrid's correction to the bands, 3 runs: 1 s each on 4 vCPUs (AMD EPYC), summing to 3 s.", "HSE06+SOC single point with band energies, 3 runs (24 atoms, 8 k-points, light settings): from 94 s to 2.7 min (both of those: bands at 9 k-points) on 32 vCPUs (Intel Xeon), summing to 6.6 min.", "r²SCAN+SOC single point with band energies, 3 runs (24 atoms, 18 k-points): from 81 s to 5.1 min (both of those: bands at 80 k-points) on 16 vCPUs (Intel Xeon), summing to 8.1 min.", "BoltzTraP2, band interpolation and Boltzmann transport, 3 runs (24 atoms, 33 bands): from 22 s (164 irreducible k-points) to 25 s (306 irreducible k-points) on 4 vCPUs (Intel Xeon), summing to 70 s.", "BoltzTraP2, band interpolation and search for valleys (24 atoms, 33 bands, 71 irreducible k-points): 2 s on 4 vCPUs (Intel Xeon).", "Together these used 6.4 vCPU-hours."]}}